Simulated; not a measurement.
{"formula": "La4IrAu2", "space_group": "C2/m", "property": "Bader charges", "method": {"name": "r²SCAN, with Bader's analysis of the density", "program": "our DFT code", "known_error": "In our tests on over 100 crystals, our DFT code's and VASP's mean charges of an element differed by 0.01 e in the median, and by about 0.3 e at most, in perchlorates, where our DFT code's match a calculation with all the electrons."}, "notes": ["Sites are numbered by element in the order of the structure's list, and are given only where an element's atoms differ by 0.05 e or more.", "A Bader charge is not an oxidation state: in a salt it's usually smaller, and in an alloy it also counts how the atoms share the space.", "Our own script averages the atoms' charges, and gives any maximum of the density on a bond between two like atoms of a non-metal or metalloid to those atoms.", "Electrons between the atoms, as in an electride, count as an atom's unless the density has a maximum there.", "The values leave out spin–orbit coupling."], "caution": "The crystal's structure or ground state is in some doubt; see the notes after the results.", "structure": {"cell": {"a": 14.771, "b": 4.589, "c": 6.412, "beta": 100.04}, "sites": [["La", "4i", 0.1575, 0, 0.3136], ["La", "4i", 0.4178, 0, 0.1911], ["Ir", "2a", 0, 0, 0], ["Au", "4i", 0.2302, 0, 0.8415]], "relaxed_in": "r²SCAN", "starting_structure": "a calculated one from the Alexandria database"}, "values": {"mean_charges_e": {"La": 1.22, "Ir": -2.04, "Au": -1.41}, "charges_of_unlike_sites_e": {"La1": 1.29, "La2": 1.14}, "mean_basin_volumes_Å3": {"La": 28.9, "Ir": 35.3, "Au": 31.6}}, "ground_state": {"method": "r²SCAN", "program": "our DFT code", "energy_above_hull_meV_per_atom": 60, "magnetic_order": "ferromagnetic", "kind_of_order_is_decided_in_this_method": false}, "notes_on_the_results": {"notes": ["The remaining notes are on the crystal's structure and ground state.", "The magnetic order is undecided, since the lowest states are too close to rank with confidence. DFT often gives a metal weak moments that the real one lacks, so this one's may not be real."]}, "run_times": {"this_property": ["Our DFT code, r²SCAN single point with Bader charges (7 atoms, 480 k-points, spin-polarised): 57 s on 16 vCPUs (AMD EPYC)."]}}